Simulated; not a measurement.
{"formula": "Cs2LiAlP2", "space_group": "Ibam", "property": "refractive index and optical absorption", "method": {"name": "r²SCAN+rVV10 by independent particles, moved to HSE06's gap, without excitons, local fields, phonons or spin–orbit coupling", "program": "dft", "known_error": "In our tests on 54 crystals with direct gaps over 1.2 eV, it missed the refractive index measured below the gap by 3% on average, while Abbe numbers were about a quarter too high, and absorption near the edge was often only half the measured."}, "notes": ["Local fields would lower the index and the absorption most for light polarised perpendicular to its layers. In our tests on four layered semiconductors, that index less the one within the layers was 0.2 to 0.6 too high, so a large birefringence may be half the real one, and a small one many times too small or of the wrong sign.", "The onsets share the error of HSE06's gap. In our tests on 150 semiconductors to which it gave 1 to 4 eV, HSE06 missed the measured gap by 0.3 eV on average, and was up to about 1 eV too narrow in ionic ones.", "The remaining notes are on the crystal's structure and ground state.", "The gap in r²SCAN+rVV10 is typically 20 to 30% too narrow, by our tests."], "values": {"refractive_index_at_long_wavelengths": 2.49, "electronic_permittivity": 6.18, "refractive_index_at_589_nm": 2.71, "refractive_index_at_589_nm_by_polarisation": {"along a": 2.7, "along b": 2.65, "along c": 2.79}, "birefringence_at_long_wavelengths": 0.088, "birefringence_at_589_nm": 0.137, "abbe_number": null, "onset_of_direct_absorption_at_1_per_μm_eV": 2.54, "onset_above_band_gap_eV": 0.3, "onset_of_direct_absorption_at_10_per_μm_eV": 3.13, "direct_absorption_at_589_nm_per_μm": 0, "efficiency_of_an_ideal_solar_cell_0.5_μm_thick_by_direct_absorption_percent": 9.3}, "structure": {"cell": {"a": 6.274, "b": 16.487, "c": 6.168}, "sites": [["Cs", "8j", 0.2243, 0.1748, 0], ["Li", "4a", 0, 0, 0.25], ["Al", "4b", 0.5, 0, 0.25], ["P", "8j", 0.2186, 0.4229, 0]], "relaxed_in": "r²SCAN+rVV10", "starting_structure": "a calculated one, made by putting other elements into a structure from the Materials Project or the Crystallography Open Database and relaxing it with the learned potential PET-OMat"}, "ground_state": {"method": "r²SCAN+rVV10", "program": "dft", "energy_above_hull_meV_per_atom": 0, "magnetic_order": "none"}, "notes_on_the_results": {"notes": ["Every transition is moved up by 0.48 eV, which makes the least direct gap 2.43 eV, as in HSE06. The band gap in HSE06 is 2.24 eV, and without phonons nothing is absorbed between the two.", "The transition across r²SCAN+rVV10's least direct gap, at Γ, is forbidden or nearly so: its Kane energy 2|p|²/m is under 0.01 eV. The first transition at that point whose mean Kane energy is 1 eV or more lies 0.82 eV higher.", "Some polarisation reaches 1 per μm at 2.52 eV, and at 2.95 eV all of them do, a spread of 0.44 eV. By axis, it is first reached at 2.52 eV along a, 2.95 eV along b and 2.52 eV along c.", "Up to 9 eV, the mean ε₂, smoothed by 0.1 eV, has a peak of 11 at 5.1 eV.", "The mean index rises by 0.2543 from 656 to 486 nm, for an Abbe number of 6.7, which doesn't count, since the crystal absorbs at or near those wavelengths.", "Sunlight (AM1.5G) offers 9.9 mA/cm² above the band gap of 2.24 eV, of which a film 500 nm thick on a mirror, with no reflection at its front, absorbs 5.2 by direct transitions. With only the radiative loss of a perfect absorber with that gap, a film's efficiency would be 9.3%."]}, "run_times": {"this_property": ["HSE06 single point with band energies (12 atoms, 32 k-points, bands at 5 k-points): 10 s on 16 vCPUs (AMD EPYC).", "r²SCAN+rVV10 single point with independent-particle optics (12 atoms, 64 k-points, 92 bands, k·p interpolation between the k-points): 65 s on 4 vCPUs (Intel Xeon).", "r²SCAN+rVV10 single point with independent-particle optics (12 atoms, 64 k-points, 1 k-point for the optics, 22 empty bands): 36 s on 4 vCPUs (Intel Xeon).", "Together these used 9.4 vCPU-minutes."]}}